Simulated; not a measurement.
{"formula": "Pb4Ga4GeS12", "space_group": "P-42_1c", "property": "formation and cohesive energy", "units": {"formation energy": "eV per atom", "cohesive energy": "eV per atom"}, "notes": ["The measured volume is a single paper's, mostly at room temperature, and other papers' can differ from it by 1 or 2%.", "These energies are for 0 K, without zero-point motion, and without spin–orbit coupling unless their method names it.", "The starting structure is a measured one from the Crystallography Open Database, with 42 atoms in the primitive cell.", "A method without structure_from relaxed the crystal itself. Its time sums all of its runs on this crystal, with any search of magnetic orders. A method with structure_from starts from that ground state, whose runs its time leaves out, and so does one with relaxed_again_from, which then relaxes the crystal by its own method. Runs on elements and free atoms, which many crystals share, are mostly left out too. Machines differ, so like runs' times can differ severalfold. K-points are counted before symmetry."], "calculated": {"the local density approximation": [{"method": "LDA", "program": "our DFT code", "notes": ["Its PAW files were made for PBE, and in tests two programs' LDA formation energies typically differed by 0.01 eV per atom, and by 0.02 in oxides."], "values": {"formation energy": -0.614}, "volume_above_measured_percent": -5.8, "vCPU_hours": 0.75, "longest_run": "Our DFT code, LDA single point (42 atoms, 12 k-points, spin-polarised): 50 s on 4 vCPUs (AMD EPYC)"}], "GGAs": [{"method": "BLYP", "program": "our DFT code", "values": {"formation energy": -0.622}, "volume_above_measured_percent": 18.2, "vCPU_hours": 0.56, "longest_run": "Our DFT code, BLYP single point (42 atoms, 12 k-points, spin-polarised): 54 s on 4 vCPUs (AMD EPYC)"}, {"method": "PBE", "program": "VASP 6.6.1", "values": {"formation energy": -0.593}, "volume_above_measured_percent": 7.2}, {"method": "PBE", "program": "our DFT code", "values": {"formation energy": -0.6}, "volume_above_measured_percent": 7.0, "vCPU_hours": 0.58, "longest_run": "Our DFT code, PBE single point (42 atoms, 12 k-points, spin-polarised): 60 s on 4 vCPUs (AMD EPYC)"}, {"method": "PBEsol", "program": "our DFT code", "values": {"formation energy": -0.606}, "volume_above_measured_percent": -1.8, "vCPU_hours": 0.73, "longest_run": "Our DFT code, PBEsol single point (42 atoms, 12 k-points, spin-polarised): 53 s on 4 vCPUs (AMD EPYC)"}, {"method": "PBEsol", "program": "VASP 6.6.1", "values": {"formation energy": -0.6}, "volume_above_measured_percent": -1.4}, {"method": "revPBE", "program": "our DFT code", "values": {"formation energy": -0.566}, "volume_above_measured_percent": 14.3, "vCPU_hours": 0.77, "longest_run": "Our DFT code, revPBE single point with band energies (42 atoms, 8 k-points, bands at 33 k-points): 60 s on 16 vCPUs (AMD EPYC)"}, {"method": "RPBE", "program": "our DFT code", "values": {"formation energy": -0.571}, "volume_above_measured_percent": 17.2, "vCPU_hours": 0.73, "longest_run": "Our DFT code, RPBE single point with band energies (42 atoms, 8 k-points, bands at 32 k-points): 67 s on 16 vCPUs (AMD EPYC)"}], "GGAs with dispersion forces": [{"method": "BEEF-vdW", "program": "VASP 6.6.1", "values": {"formation energy": -0.63}, "volume_above_measured_percent": 8.7}, {"method": "optB86b-vdW", "program": "VASP 6.6.1", "values": {"formation energy": -0.642}, "volume_above_measured_percent": 0.4}, {"method": "optB88-vdW", "program": "VASP 6.6.1", "values": {"formation energy": -0.663}, "volume_above_measured_percent": 2.7}, {"method": "PBE+D3", "program": "our DFT code", "values": {"formation energy": -0.64}, "volume_above_measured_percent": -1.2, "vCPU_hours": 0.78, "longest_run": "Our DFT code, PBE+D3 single point (42 atoms, 12 k-points, spin-polarised): 59 s on 4 vCPUs (AMD EPYC)"}, {"method": "rev-vdW-DF2", "program": "VASP 6.6.1", "values": {"formation energy": -0.639}, "volume_above_measured_percent": 1.0}, {"method": "revPBE+D3", "program": "our DFT code", "values": {"formation energy": -0.665}, "volume_above_measured_percent": -3.4, "vCPU_hours": 0.68, "longest_run": "Our DFT code, revPBE+D3 single point (42 atoms, 12 k-points, spin-polarised): 60 s on 4 vCPUs (AMD EPYC)"}, {"method": "rVV10", "program": "VASP 6.6.1", "values": {"formation energy": -0.637}, "volume_above_measured_percent": 3.5}, {"method": "vdW-DF-cx", "program": "VASP 6.6.1", "values": {"formation energy": -0.631}, "volume_above_measured_percent": -1.4}, {"method": "vdW-DF2", "program": "VASP 6.6.1", "values": {"formation energy": -0.672}, "volume_above_measured_percent": 13.4}, {"method": "vdW-DF3-opt2", "program": "VASP 6.6.1", "values": {"formation energy": -0.639}, "volume_above_measured_percent": 0.1}], "meta-GGAs": [{"method": "LAK", "program": "VASP 6.6.1", "values": {"formation energy": -0.801}, "volume_above_measured_percent": 8.7}, {"method": "MS2", "program": "VASP 6.6.1", "values": {"formation energy": -0.628}, "volume_above_measured_percent": 1.9}, {"method": "OFR2", "program": "VASP 6.6.1", "notes": ["In our tests this functional took one or more elements, which it isn't run on, to energies that seem too low by over 0.1 eV per atom. A compound could do the same."], "values": {"formation energy": -0.663}, "volume_above_measured_percent": -0.1}, {"method": "revTPSS", "program": "VASP 6.6.1", "notes": ["In our tests this functional took one or more elements, which it isn't run on, to energies that seem too low by over 0.1 eV per atom. A compound could do the same."], "values": {"formation energy": -0.613}, "volume_above_measured_percent": 1.2}, {"method": "r²SCAN", "program": "our DFT code", "values": {"formation energy": -0.734, "cohesive energy": 3.68}, "volume_above_measured_percent": 3.1, "vCPU_hours": 0.94, "longest_run": "Our DFT code, r²SCAN single point with band energies (42 atoms, 12 k-points, bands at 35 k-points): 57 s on 16 vCPUs (AMD EPYC)"}, {"method": "r²SCAN", "program": "VASP 6.6.1", "values": {"formation energy": -0.732, "cohesive energy": 3.67}, "volume_above_measured_percent": 3.3}, {"method": "r²SCAN", "program": "ABINIT 10.8.3", "values": {"formation energy": -0.737}, "volume_above_measured_percent": 3.3}, {"method": "r²SCAN+D3", "program": "our DFT code", "values": {"formation energy": -0.743}, "volume_above_measured_percent": -0.1, "vCPU_hours": 1.2, "longest_run": "Our DFT code, r²SCAN+D3 single point with band energies (42 atoms, 12 k-points, bands at 35 k-points): 72 s on 16 vCPUs (AMD EPYC)"}, {"method": "r²SCAN+D4", "program": "our DFT code", "values": {"formation energy": -0.744}, "volume_above_measured_percent": 1.8, "vCPU_hours": 0.79, "longest_run": "Our DFT code, r²SCAN+D4 single point (42 atoms, 54 k-points): 38 s on 16 vCPUs (AMD EPYC)"}, {"method": "r²SCAN+rVV10", "program": "our DFT code", "values": {"formation energy": -0.738, "cohesive energy": 3.86}, "volume_above_measured_percent": -0.2, "vCPU_hours": 1.5, "longest_run": "Our DFT code, r²SCAN+rVV10 relaxation (42 atoms, 12 k-points, 7 steps): 2.2 min on 16 vCPUs (Intel Xeon)"}, {"method": "r²SCAN-L", "program": "VASP 6.6.1", "notes": ["In our tests this functional took one or more elements, which it isn't run on, to energies that seem too low by over 0.1 eV per atom. A compound could do the same."], "values": {"formation energy": -0.724}, "volume_above_measured_percent": 3.0}, {"method": "SCAN", "program": "VASP 6.6.1", "values": {"formation energy": -0.673}, "volume_above_measured_percent": 2.5}, {"method": "r²SCAN+rVV10, corrected for spin–orbit coupling", "program": "our DFT code", "structure_from": "r²SCAN+rVV10", "spin_orbit_shift_from": {"formation energy": "r²SCAN+rVV10+SOC in our DFT code"}, "values": {"formation energy": -0.691}, "vCPU_hours": 0.44, "longest_run": "Our DFT code, r²SCAN+rVV10+SOC single point with band energies (42 atoms, 8 k-points, bands at 12 k-points): 99 s on 16 vCPUs (AMD EPYC)"}, {"method": "r²SCAN, corrected for spin–orbit coupling", "program": "our DFT code", "structure_from": "r²SCAN", "spin_orbit_shift_from": {"formation energy": "r²SCAN+SOC in our DFT code"}, "values": {"formation energy": -0.687}, "vCPU_hours": 0.95, "longest_run": "Our DFT code, r²SCAN+SOC single point with band energies (42 atoms, 8 k-points, bands at 11 k-points): 3.6 min on 16 vCPUs (AMD EPYC)"}], "hybrid functionals": [{"method": "B3LYP", "program": "our DFT code", "values": {"formation energy": -0.713}, "volume_above_measured_percent": 13.5, "vCPU_hours": 3.2, "longest_run": "Our DFT code, B3LYP relaxation (42 atoms, 6 k-points, 8 steps): 3.2 min on 32 vCPUs (AMD EPYC)"}, {"method": "HSE06", "program": "our DFT code", "values": {"formation energy": -0.68}, "volume_above_measured_percent": 5.1, "vCPU_hours": 3.1, "longest_run": "Our DFT code, HSE06 relaxation (42 atoms, 6 k-points, 6 steps): 2.2 min on 32 vCPUs (AMD EPYC)"}, {"method": "HSE06", "program": "VASP 6.6.1", "values": {"formation energy": -0.674}, "volume_above_measured_percent": 3.9}, {"method": "HSE06+D3", "program": "our DFT code", "values": {"formation energy": -0.709}, "volume_above_measured_percent": -3.9, "vCPU_hours": 3.7, "longest_run": "Our DFT code, HSE06+D3 relaxation (42 atoms, 8 k-points, 7 steps): 3.4 min on 32 vCPUs (AMD EPYC)"}, {"method": "HSEsol", "program": "our DFT code", "values": {"formation energy": -0.684}, "volume_above_measured_percent": -1.0, "vCPU_hours": 11, "longest_run": "Our DFT code, HSEsol relaxation (42 atoms, 6 k-points, 7 steps): 16 min on 32 vCPUs (AMD EPYC)"}, {"method": "PBE0", "program": "our DFT code", "values": {"formation energy": -0.695}, "volume_above_measured_percent": 4.7, "vCPU_hours": 2.7, "longest_run": "Our DFT code, PBE0 relaxation (42 atoms, 6 k-points, 6 steps): 2.8 min on 32 vCPUs (AMD EPYC)"}, {"method": "r²SCAN0", "program": "our DFT code", "values": {"formation energy": -0.778}, "volume_above_measured_percent": 2.8, "vCPU_hours": 2.8, "longest_run": "Our DFT code, r²SCAN0 relaxation (42 atoms, 6 k-points, 6 steps): 2.1 min on 32 vCPUs (AMD EPYC)"}, {"method": "r²SCANh", "program": "our DFT code", "values": {"formation energy": -0.752}, "volume_above_measured_percent": 3.2, "vCPU_hours": 2.8, "longest_run": "Our DFT code, r²SCANh relaxation (42 atoms, 6 k-points, 5 steps): 2.8 min on 32 vCPUs (AMD EPYC)"}, {"method": "HSE06, corrected for spin–orbit coupling", "program": "our DFT code", "structure_from": "HSE06", "spin_orbit_shift_from": {"formation energy": "r²SCAN+SOC in our DFT code"}, "values": {"formation energy": -0.634}, "vCPU_hours": 3.2, "longest_run": "Our DFT code, HSE06+SOC single point with band energies (42 atoms, 4 k-points, bands at 2 k-points): 4.8 min on 32 vCPUs (AMD EPYC)"}]}, "without_a_value": [{"methods": ["AM05 in VASP"], "why": "It ran, and gave no value of this that we count. Its report says: Elemental S couldn't be calculated in AM05, so there is no formation energy."}]}